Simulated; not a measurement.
{"formula": "Al11O15N", "space_group": "P1", "property": "point defect", "of": {"defect": "O vacancy", "site": ["O", "1a", 0.4975, 0.9958, 0.2508]}, "method": {"name": "HSE06 supercell at one k-point, with the atoms held where r²SCAN left them after a search in PBEsol, and corrected for its size", "program": "VASP 6.6.1, with our DFT code for the band gap and the permittivities, and pydefect 0.10.1 for the correction", "known_error": "Seven anion vacancies' levels were 0.5 eV from measured ones on average."}, "notes": ["But for a few atoms, the crystal's cell is nearly 2 copies of a smaller one. The smaller cell's bands and phonon branches are folded into this one's zone, so a gap may be direct, or a state or mode lie at Γ, only by that folding.", "The remaining notes are on the crystal's structure and ground state.", "The gap in r²SCAN is typically 20 to 30% too narrow, by our tests."], "caution": "Some of these results are doubtful; see the notes after them.", "structure": {"cell": {"a": 5.58, "b": 5.642, "c": 7.872, "alpha": 89.85, "beta": 88.84, "gamma": 89.77}, "sites": [["Al", "1a", 0, 0, 0], ["Al", "1a", 0.0009, 0.4875, 0.0002], ["Al", "1a", 0.0145, 0.2455, 0.6168], ["Al", "1a", 0.0311, 0.7396, 0.3555], ["Al", "1a", 0.2668, 0.2421, 0.2382], ["Al", "1a", 0.2721, 0.7498, 0.7372], ["Al", "1a", 0.5007, 0.745, 0.1191], ["Al", "1a", 0.5196, 0.236, 0.8568], ["Al", "1a", 0.5343, 0.002, 0.4844], ["Al", "1a", 0.5328, 0.4884, 0.4743], ["Al", "1a", 0.7596, 0.7499, 0.738], ["O", "1a", 0.0163, 0.9745, 0.7453], ["O", "1a", 0.0171, 0.5157, 0.7461], ["O", "1a", 0.035, 0.4869, 0.2278], ["O", "1a", 0.0365, 0.9951, 0.2283], ["O", "1a", 0.242, 0.7405, 0.978], ["O", "1a", 0.2484, 0.2436, 0.9927], ["O", "1a", 0.2812, 0.2465, 0.4818], ["O", "1a", 0.283, 0.7342, 0.4968], ["O", "1a", 0.497, 0.4889, 0.245], ["O", "1a", 0.4975, 0.9958, 0.2508], ["O", "1a", 0.5161, 0.5079, 0.7297], ["O", "1a", 0.7531, 0.2488, 0.4987], ["O", "1a", 0.7619, 0.7383, 0.4896], ["O", "1a", 0.7754, 0.7425, 0.9853], ["O", "1a", 0.7877, 0.2458, 0.972], ["N", "1a", 0.5149, 0.9737, 0.727]], "relaxed_in": "r²SCAN", "starting_structure": "a calculated one from the Materials Project"}, "values": {"host_band_gap_eV": 5.96, "stable_charges": [2, 1, 0], "further_charges_may_be_stable": true, "transition_levels": [{"charges": "+2/+1", "above_valence_band_eV": 2.53, "below_conduction_band_eV": 3.42}, {"charges": "+1/0", "above_valence_band_eV": 2.91, "below_conduction_band_eV": 3.04}]}, "ground_state": {"method": "r²SCAN", "program": "our DFT code", "energy_above_hull_meV_per_atom": 53, "magnetic_order": "none"}, "notes_on_the_results": {"notes": ["Charges from +2 to 0 were calculated, in a supercell of 108 atoms whose images lie 11.1 Å apart. There, at one mean-value k-point, away from Γ, VASP relaxed nine defect structures with PBEsol, and then, with r²SCAN, the best at each charge that the defect held. A relaxation stops, often at its first step in the second functional, once it is predicted to gain under 4 meV more in the first or 8 meV in the second, and that gain is counted. One that runs out of steps may have up to 50 meV left. The size correction (after Kumagai and Oba) uses a static permittivity of 8.5 to 9.1 by axis. Of three sites it is on the one that is lowest at a charge of +2, by 1.01 and 1.48 eV in PBEsol. Its other charges were started only there, and on another site its levels may differ. Of the 15 sites that O has, only three were calculated.", "VASP then ran HSE06 on three of the defect's structures and on the perfect cell, with the atoms held. Those are the states that were stable in r²SCAN or might become so, and the hybrid hasn't tested any other charge. The valence-band top is the perfect cell's highest level, moved by r²SCAN's step from its k-point to the true top, and the gap of 6.0 eV is HSE06's by our DFT code.", "As the Fermi level rises through the gap, the defect's charge goes from +2 to +1, then 0. (+2/+1) lies 2.53 eV above the valence-band top and 3.42 eV below the conduction-band bottom. (+1/0) lies 2.91 eV above the valence-band top and 3.04 eV below the conduction-band bottom. No negative state was found to be stable in the gap.", "Counting from the valence-band top, the study from r²SCAN's energies, in the same gap, has (+2/+1) at 2.49 eV; (+1/0) at 3.06 eV.", "At a charge of +2, its 3 nearest Al (at first 1.76 to 1.89 Å away) move by 0.3 to 0.9 Å outwards. At a charge of +1, with one unpaired electron and 35% of the atoms' spin on one Al, its 3 nearest Al (at first 1.76 to 1.89 Å away) move about 0.15 Å outwards. At a charge of 0, its 3 nearest Al (at first 1.76 to 1.89 Å away) move by up to 0.2 Å inwards.", "No run was made at a negative charge, since the search stops where PBEsol shows no level of the defect's own for more electrons, so such a state isn't ruled out.", "HSE06 often makes so wide a gap too narrow, by a few tenths of an eV or, in the widest, by over 2 eV, so levels may lie further from one edge or both than is given, and one just inside the true gap may be missed."]}, "run_times": {"this_property": ["Our DFT code, r²SCAN single point (27 atoms, 36 k-points): 31 s on 4 vCPUs (Intel Xeon Platinum 8375C).", "Our DFT code, HSE06 single point with band energies (27 atoms, 24 k-points, bands at 1 k-point): 1.7 min on 16 vCPUs (AMD EPYC).", "Our DFT code, r²SCAN single point with band energies (27 atoms, 72 k-points, bands at 4 k-points): 13 s on 16 vCPUs (AMD EPYC).", "Our DFT code, r²SCAN DFPT Γ-point phonons, permittivity and Born charges with their ground state (27 atoms, 36 k-points, further k-points of its own for the field's response): 62 s on 16 vCPUs (AMD EPYC).", "pydefect, finite-size charge corrections, 10 runs: 2 s each on 4 vCPUs, summing to 20 s.", "Its runs, timed or not, include those on the perfect crystal, and the semilocal search for the defect's structures."]}}